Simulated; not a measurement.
{"formula": "Cr8O21", "space_group": "P-1", "property": "orbital make-up of the electronic states", "method": {"name": "r²SCAN+U (U = 1 eV on Cr), with Löwdin's projections of the states", "program": "our DFT code", "known_error": "In our tests on eleven compounds of Cr to Ni, VASP's U, which acts on other orbitals than our DFT code's, gave the d states 1 to 9 points more of the valence edge, in one made the lowest empty state another band's, and moved the d states' centre up by up to 0.4 eV and the anion's p down by up to 0.6 in the five where those were compared, while another choice of orbitals often changes a share by 10 to 60% of itself."}, "notes": ["Our DFT code projects the states on free atoms' orbitals, made orthogonal by Löwdin's method, and our own script averages over energy, so counts and shares are approximate.", "A shell's centre is the mean energy of the middle 80% of its filled states, over all its element's atoms, and its marks are the means around their 10% and 90% points. Its count includes its share of the bonds, so a formally empty shell has one too.", "What a shell has below the lowest energy that is counted, as in the 2s bands of N, O and F, is left out, so its count can be short.", "Energies are from the valence-band top, and states are counted down to −12 eV. A shell may have gaps between its marks, so its centre is a mean and needn't be a level. Weight in a distant band can pull a mark far out, and the centre too.", "The U lowers the filled states of the shell that it acts on and raises the empty ones, so these figures depend on its size.", "The shares of the highest filled and the lowest empty state are means over any states that are degenerate with them. Those within 0.3 eV can differ, since a flatter band nearby can outweigh that state.", "The rest of the states lies in shells that aren't named, such as most elements' outer s, or in no orbital, as between the atoms. Most metals' empty p shells aren't projected on, so their neighbours' counts and shares take in part of that weight.", "The remaining notes are on the crystal's structure and ground state.", "In our tests on oxides, the gap in r²SCAN with a U missed measured ones by 0.5 eV on average, and was about as often too wide as too narrow.", "r²SCAN+U can choose the wrong magnetic order, or give one to a crystal that really has none."], "values": {"filled_shells": {"Cr 3d": {"electrons_per_atom": 3.9, "centre_eV": -4.02, "lower_mark_eV": -5.5, "upper_mark_eV": -1.0}, "O 2p": {"electrons_per_atom": 4.6, "centre_eV": -3.06, "lower_mark_eV": -5.3, "upper_mark_eV": -1.1}}, "shares_within_0.3_eV_of_the_valence_band_top_percent": {"Cr 3d": 52, "O 2p": 45, "the rest": 3}, "shares_within_0.3_eV_of_the_conduction_band_bottom_percent": {"Cr 3d": 61, "O 2p": 35, "the rest": 4}, "shares_of_the_highest_filled_state_percent": {"Cr 3d": 50, "O 2p": 47, "the rest": 3}, "shares_of_the_lowest_empty_state_percent": {"Cr 3d": 63, "O 2p": 32, "the rest": 4}}, "structure": {"cell": {"a": 5.343, "b": 6.605, "c": 12.252, "alpha": 74.7, "beta": 89.04, "gamma": 77.05}, "sites": [["Cr", "2i", 0.1344, 0.3856, 0.2449], ["Cr", "2i", 0.2059, 0.166, 0.6012], ["Cr", "2i", 0.2362, 0.763, 0.0246], ["Cr", "2i", 0.3658, 0.6379, 0.5758], ["O", "1a", 0, 0, 0], ["O", "2i", 0.062, 0.7263, 0.4763], ["O", "2i", 0.1528, 0.5826, 0.703], ["O", "2i", 0.1156, 0.5503, 0.1061], ["O", "2i", 0.1485, 0.1429, 0.7288], ["O", "2i", 0.2373, 0.1447, 0.2455], ["O", "2i", 0.3353, 0.931, 0.5791], ["O", "2i", 0.3173, 0.7122, 0.9094], ["O", "2i", 0.3293, 0.4529, 0.3238], ["O", "2i", 0.4145, 0.3395, 0.5582], ["O", "2i", 0.4774, 0.7851, 0.087]], "relaxed_in": "r²SCAN+U (U = 1 eV on Cr)", "starting_structure": "a calculated one from the Materials Project"}, "ground_state": {"method": "r²SCAN+U", "program": "our DFT code", "energy_above_hull_meV_per_atom": 38, "magnetic_order": "antiferromagnetic"}, "run_times": {"this_property": ["Our DFT code, r²SCAN+U single point with density of states (58 atoms, 36 k-points, 270-point k-mesh for the density of states, spin-polarised): 6.0 min on 16 vCPUs (AMD EPYC)."]}}